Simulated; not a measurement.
{"formula": "BaSr2CoF8", "space_group": "P2/m", "property": "electric field gradients and quadrupole couplings", "method": {"name": "r²SCAN+U (U = 2.3 eV on Co)", "program": "dft", "known_error": "In our tests on 74 crystals, none a known magnet or with a U, 83 quadrupole couplings lay typically 10% from the measured ones, but small ones can be far off, and in four salts with nearly degenerate d orbitals Fe's Mössbauer splittings were mostly 1.6 to 3 times too large."}, "notes": ["The gradients are for atoms at rest. Vzz is the tensor's principal value of largest size. A coupling is the size of eQVzz/h, for the isotope's tabulated quadrupole moment Q (Stone, IAEA, INDC(NDS)-0833, 2021). A site's number counts its element's sites in the structure's order.", "The gradients are those of the magnetic state, whose order, uneven filling of the orbitals or slight distortion can give a site a gradient or an asymmetry that the structure's symmetry forbids. Where it makes a site's atoms differ, the largest is given. An NQR line leaves out the hyperfine field of that order, which would split it.", "The remaining notes are on the crystal's structure and ground state.", "In our tests on five chlorides and bromides, the gap in r²SCAN with a U was up to 1.5 eV too narrow. We have tested no fluoride, whose gap may be several eV too narrow.", "r²SCAN+U can choose the wrong magnetic order, or give one to a crystal that really has none."], "caution": "The crystal's structure or ground state is in some doubt; see the notes after the results.", "values": {"sites": {"Ba": {"Vzz_1e21_V_per_m2": 6.05, "asymmetry": 0.57, "isotope": "137Ba", "quadrupole_coupling_size_MHz": 34.5, "highest_NQR_line_MHz": 18.2}, "Sr": {"Vzz_1e21_V_per_m2": 3.01, "asymmetry": 0.08, "isotope": "87Sr", "quadrupole_coupling_size_MHz": 22.2, "highest_NQR_line_MHz": 3.7}, "Co": {"Vzz_1e21_V_per_m2": 6.35, "asymmetry": 0.06, "Vzz_axis": "at 70° to its shortest bond (to F)", "isotope": "59Co", "quadrupole_coupling_size_MHz": 64.5, "highest_NQR_line_MHz": 13.8}, "F1": {"Vzz_1e21_V_per_m2": -1.25, "asymmetry": 0.53}, "F2": {"Vzz_1e21_V_per_m2": 5.67, "asymmetry": 0.01}, "F3": {"Vzz_1e21_V_per_m2": 4.1, "asymmetry": 0.31}}}, "structure": {"cell": {"a": 4.215, "b": 7.946, "c": 5.637, "beta": 95.58}, "sites": [["Ba", "1a", 0, 0, 0], ["Sr", "2l", 0.5, 0.2692, 0.5], ["Co", "1b", 0, 0.5, 0], ["F", "2m", 0.4756, 0, 0.7299], ["F", "2n", 0.4183, 0.5, 0.2193], ["F", "4o", 0.0418, 0.2871, 0.7595]], "relaxed_in": "r²SCAN+U (U = 2.3 eV on Co)", "starting_structure": "a calculated one from the Alexandria database"}, "ground_state": {"method": "r²SCAN+U", "program": "dft", "energy_above_hull_meV_per_atom": 87, "magnetic_order": "antiferromagnetic"}, "notes_on_the_results": {"notes": ["By Löwdin's projections, Co's d orbitals hold 7.16 electrons, and dxy + dx²−y² − (dxz + dyz)/2 − dz² is +0.07, with z along the axis of Vzz. These counts move charge from anions to cations, so they compare only between sites with like neighbours, and to about 0.03 electron. A positive imbalance makes Vzz more positive, but uneven p orbitals, which aren't counted, often outweigh it.", "The remaining notes are on the crystal's structure and ground state.", "The electrons with a U may settle in several states, and this is the lowest that a search found in this cell."]}, "run_times": {"this_property": ["r²SCAN+U single point with electric field gradients (24 atoms, 120 k-points, spin-polarised): 30 s on 16 vCPUs (AMD EPYC).", "r²SCAN+U single point (24 atoms, 120 k-points, spin-polarised): 33 s on 16 vCPUs (AMD EPYC).", "Together these used 17 vCPU-minutes."]}}